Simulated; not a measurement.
{"formula": "GaH2Br5", "space_group": "P1", "property": "effective masses", "method": {"name": "r²SCAN+rVV10 without spin–orbit coupling or phonons, as the bare bands' conductivity masses, averaged over each edge's carriers at 300 K", "program": "The DFT code and BoltzTraP2 26.3.1", "known_error": "We have no test on bands as narrow as its holes', whose masses depend strongly on the functional, and whose real carriers often hop as small polarons, while in our tests the electrons' masses of 12 semiconductors were 8% off HSE06's."}, "notes": ["A carrier's mass is the harmonic mean over directions.", "The distance to the next band is the least at one k-point, among the states within 0.1 eV of the edge.", "A density-of-states mass gives the effective density of states at 300 K, and can lie under the conductivity mass where a band isn't parabolic.", "The remaining notes are on the crystal's structure and ground state.", "The gap of a halide in r²SCAN+rVV10 is typically 25 to 35% too narrow, by our tests."], "structure": {"cell": {"a": 5.376, "b": 6.898, "c": 6.833, "alpha": 79.65, "beta": 67.74, "gamma": 65.17}, "sites": [["Ga", "1a", 0, 0, 0], ["H", "1a", 0.0338, 0.3944, 0.6123], ["H", "1a", 0.3591, 0.0807, 0.2251], ["Br", "1a", 0.0438, 0.2722, 0.1364], ["Br", "1a", 0.2058, 0.5205, 0.5076], ["Br", "1a", 0.4147, 0.6997, 0.9299], ["Br", "1a", 0.616, 0.9191, 0.3041], ["Br", "1a", 0.8121, 0.1328, 0.7306]], "relaxed_in": "r²SCAN+rVV10", "starting_structure": "a calculated one from the Alexandria database"}, "values": {"electron_mass_mₑ": 0.87, "electron_masses_by_direction_mₑ": {"at 28° from the normal to the bc plane": 0.8, "at 13° from [1−11]": 0.9, "at 13° from [110]": 0.94}, "electron_density_of_states_mass_mₑ": 0.78, "effective_density_of_conduction_states_at_300_K_per_cm3": 1.7e+19, "conduction_bottom_at": "Γ", "distance_to_the_next_conduction_band_eV": 1.73, "hole_mass_mₑ": 3.7, "hole_masses_by_direction_mₑ": {"at 15° from c": 1.6, "at 14° from the normal to the ac plane": 7.1, "at 18° from the normal to the bc plane": 19}, "hole_density_of_states_mass_mₑ": 4.9, "effective_density_of_valence_states_at_300_K_per_cm3": 2.7e+20, "valence_top_at": "Γ", "distance_to_the_next_valence_band_eV": 0.11}, "ground_state": {"method": "r²SCAN+rVV10", "program": "dft", "energy_above_hull_meV_per_atom": 13, "magnetic_order": "none"}, "run_times": {"this_property": ["r²SCAN+rVV10 single point with band energies, 5 runs (8 atoms, 60 k-points): from 5 s (bands at 141 k-points) to 11 s (bands at 320 k-points) on 16 vCPUs (AMD EPYC), summing to 35 s.", "BoltzTraP2, band interpolation and Boltzmann transport (8 atoms, 4 bands, 650 irreducible k-points): 22 s on 4 vCPUs (Intel Xeon).", "Together these used 11 vCPU-minutes."]}}